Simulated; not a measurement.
{"formula": "RuAsO4", "space_group": "I4_1md", "property": "band gap", "method": {"name": "HSE06, without phonons or spin–orbit coupling", "program": "dft", "known_error": "In our one test on a magnet of a 4d or 5d metal HSE06's gap was about 2 eV wider than the measured one, and in 44 magnetic insulators of 3d metals it missed by 0.7 eV on average."}, "notes": ["HSE06's band edges were sought on its k-mesh, at points where the ground state's bands lie at or near their edges, and where its own levels pointed to a narrower gap. So a place that symmetry doesn't fix is usually taken from those bands, and is only rough.", "An atomic sphere holds only a third to three quarters of a 4d or 5d ion's spin.", "Coordinates of k are in the reciprocal axes of the conventional cell.", "The remaining notes are on the crystal's structure and ground state.", "Without a U, r²SCAN can turn an insulating oxide or halide with moments into a metal.", "r²SCAN can give a metal moments that are too large, or that the real one lacks, and can choose the wrong order."], "caution": "Some of these results are doubtful; see the notes after them.", "structure": {"cell": {"a": 6.345, "c": 6.021}, "sites": [["Ru", "4a", 0, 0, 0], ["As", "4a", 0, 0, 0.4878], ["O", "8b", 0, 0.1921, 0.7235], ["O", "8b", 0, 0.191, 0.2558]], "relaxed_in": "r²SCAN", "starting_structure": "a calculated one from the Alexandria database"}, "values": {"band_gap_eV": 0.78, "gap_type": "indirect", "valence_top_at": "zone-boundary point k = (0.5, 0.5, 0)", "conduction_bottom_at": "Γ", "least_direct_gap_eV": 1.41, "least_direct_gap_at": "near k = (0, 0, 0.21)", "sizes_of_the_largest_moments_within_atomic_spheres_μB": {"Ru": 0.6}}, "ground_state": {"method": "r²SCAN", "program": "dft", "energy_above_hull_meV_per_atom": 40, "band_gap_eV": 0.0, "magnetic_order": "antiferromagnetic"}, "notes_on_the_results": {"notes": ["HSE06 can hold up moments and open a false gap in a compound of a 4d or 5d metal that is really a metal, as many ruthenates and molybdates are.", "The structure was relaxed as a metal's, since r²SCAN leaves it no gap.", "The remaining notes are on the crystal's structure and ground state.", "The ground state leaves out spin–orbit coupling, which is strong on Ru, and can change or remove the moments, and with them the order and any gap."]}, "run_times": {"this_property": ["HSE06 single point with band energies, 3 runs (12 atoms, 5×5×5 k-mesh, spin-polarised): from 77 s (bands at 9 k-points) to 89 s (bands at 10 k-points) on 16 vCPUs (AMD EPYC), summing to 4.2 min.", "PBEsol+U single point, 6 runs (12 atoms, 3×3×3 k-mesh, spin-polarised): 7 to 14 s each on 4 vCPUs (AMD EPYC), summing to 66 s.", "PBEsol+U search for the lowest filling of the orbitals (12 atoms, 3×3×3 k-mesh, spin-polarised, light settings): 20 s on 4 vCPUs (AMD EPYC).", "HSE06 single point with band energies (12 atoms, 5×5×5 k-mesh, bands at 7 k-points, spin-polarised): 3.2 min on 16 vCPUs (AMD EPYC).", "Together these used 2.1 vCPU-hours."]}}